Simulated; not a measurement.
{"formula": "SrIn7Sn4", "space_group": "P-1", "property": "plasma frequency and Fermi velocity", "method": {"name": "r²SCAN", "program": "The DFT code and BoltzTraP2 26.3.1", "known_error": "In our tests on 28 metals, its plasma frequencies missed the measured ones by 13% in the median and were mostly too high, most of all in the magnets Fe and FeSn, at 1.7 and 2.6 times the measured."}, "notes": ["BoltzTraP2 interpolated the bands from 15471 irreducible k-points. The sums over the Fermi surface are at 300 K, without spin–orbit coupling. The plasma frequency is Drude's, unscreened. All electrons are taken to have one mean free path λ, which isn't calculated. Correlations that make electrons heavier are left out.", "The remaining notes are on the crystal's structure and ground state.", "r²SCAN puts grey tin, the reference for Sn, about 0.1 eV per atom too far below white tin, the metal (against the real difference in Mehl et al., arXiv:2010.07168). So a metal's formation energy can be about 0.1 eV too high for each Sn atom, as our fit to measured intermetallics also finds, with a wide scatter. That changes its energy above the hull only where elemental Sn is a competing phase."], "caution": "The crystal's structure or ground state is in some doubt; see the notes after the results.", "structure": {"cell": {"a": 7.004, "b": 7.427, "c": 7.09, "alpha": 78.43, "beta": 73.27, "gamma": 77.33}, "sites": [["Sr", "1a", 0, 0, 0], ["In", "1c", 0, 0.5, 0], ["In", "2i", 0.1401, 0.154, 0.4608], ["In", "2i", 0.2561, 0.5778, 0.2547], ["In", "2i", 0.346, 0.2957, 0.6974], ["Sn", "2i", 0.2744, 0.7324, 0.6312], ["Sn", "2i", 0.4674, 0.1793, 0.0915]], "relaxed_in": "r²SCAN", "starting_structure": "a calculated one from the Alexandria database"}, "values": {"plasma_frequency_eV": 4.17, "rms_fermi_velocity_1e5_m_per_s": 7.25, "resistivity_times_mean_free_path_1e-16_ohm_m2": 22.4, "lowest_plasma_frequency_eV": 3.5, "highest_plasma_frequency_eV": 5.0, "resistivity_times_mean_free_path_along_best_axis_1e-16_ohm_m2": 16.8, "resistivity_times_mean_free_path_along_worst_axis_1e-16_ohm_m2": 28.7}, "ground_state": {"method": "r²SCAN", "program": "dft", "energy_above_hull_meV_per_atom": 64, "magnetic_order": "none"}, "notes_on_the_results": {"notes": ["The plasma frequency is 5.00 eV at 20° from c, 3.87 at 16° from the normal to the bc plane and 3.50 at 12° from the normal to the ac plane, with a root mean square of 4.17. On their own k-mesh, these sums have 0.36 states per eV and atom at the Fermi level.", "The resistivity times λ is 16.8 × 10⁻¹⁶ Ω m² at 19° from c, 25.4 at 13° from the normal to the bc plane and 28.7 at 15° from the normal to the ac plane, with a harmonic mean of 22.4.", "The remaining notes are on the crystal's structure and ground state.", "The crystal's relaxation moved far from the starting structure."]}, "run_times": {"this_property": ["r²SCAN single point with band energies, 21 runs (12 atoms, 144 k-points): from 28 s (bands at 352 k-points) to 2.1 min (bands at 2,210 k-points) on 16 vCPUs (AMD EPYC), summing to 25 min.", "BoltzTraP2, band interpolation and Boltzmann transport, 4 runs (12 atoms): from 3 s (5 bands, 122 irreducible k-points) to 35 s (6 bands, 2,566 irreducible k-points) on 4 vCPUs (AMD EPYC), summing to 50 s.", "BoltzTraP2, band interpolation and Boltzmann transport, 2 runs (12 atoms, 6 bands): 2.4 min (7,162 irreducible k-points) and 14 min (15,471 irreducible k-points) on 32 vCPUs.", "Together these used 16 vCPU-hours."]}}